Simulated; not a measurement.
{"formula": "Sc3MnZn2", "space_group": "P4/mmm", "property": "electric field gradients and quadrupole couplings", "method": {"name": "r²SCAN", "program": "dft", "known_error": "In our tests on 74 crystals, none a known magnet or with a U, 83 quadrupole couplings lay typically 10% from the measured ones, but small ones can be far off, and in four salts with nearly degenerate d orbitals Fe's Mössbauer splittings were mostly 1.6 to 3 times too large."}, "notes": ["The gradients are for atoms at rest. Vzz is the tensor's principal value of largest size. A coupling is the size of eQVzz/h, for the isotope's tabulated quadrupole moment Q (Stone, IAEA, INDC(NDS)-0833, 2021). A site's number counts its element's sites in the structure's order.", "The gradients are those of the magnetic state, whose order, uneven filling of the orbitals or slight distortion can give a site a gradient or an asymmetry that the structure's symmetry forbids. Where it makes a site's atoms differ, the largest is given. An NQR line leaves out the hyperfine field of that order, which would split it.", "The remaining notes are on the crystal's structure and ground state.", "r²SCAN can give a metal moments that are too large, or that the real one lacks, and can choose the wrong order."], "caution": "Some of these results are doubtful; see the notes after them.", "structure": {"cell": {"a": 3.354, "c": 10.027}, "sites": [["Sc", "1a", 0, 0, 0], ["Sc", "2g", 0, 0, 0.3316], ["Mn", "1d", 0.5, 0.5, 0.5], ["Zn", "2h", 0.5, 0.5, 0.1663]], "relaxed_in": "r²SCAN", "starting_structure": "a calculated one from the Alexandria database"}, "values": {"sites": {"Sc1": {"Vzz_1e21_V_per_m2": -0.25, "asymmetry": 0.0, "Vzz_axis": "along c", "isotope": "45Sc", "quadrupole_coupling_size_MHz": 1.34, "highest_NQR_line_MHz": 0.288}, "Sc2": {"Vzz_1e21_V_per_m2": -0.32, "asymmetry": 0.0, "Vzz_axis": "along c", "isotope": "45Sc", "quadrupole_coupling_size_MHz": 1.7, "highest_NQR_line_MHz": 0.363}, "Mn": {"Vzz_1e21_V_per_m2": 1.67, "asymmetry": 0.0, "isotope": "55Mn", "quadrupole_coupling_size_MHz": 13.3, "highest_NQR_line_MHz": 4.0}, "Zn": {"Vzz_1e21_V_per_m2": -0.34, "asymmetry": 0.0, "isotope": "67Zn", "quadrupole_coupling_size_MHz": 1.01, "highest_NQR_line_MHz": 0.304}}}, "ground_state": {"method": "r²SCAN", "program": "dft", "energy_above_hull_meV_per_atom": 30, "magnetic_order": "antiferromagnetic", "kind_of_order_is_decided_in_this_method": false}, "notes_on_the_results": {"notes": ["At Sc1, a coarser mesh of k-points changes the gradient by 11%.", "At Sc2, a coarser mesh of k-points changes the gradient by 5%.", "At Mn and Zn, a coarser mesh of k-points may change the gradient by up to a quarter, or by 0.04 × 10²¹ V/m² where it is small.", "The remaining notes are on the crystal's structure and ground state.", "The magnetic order is undecided, since the lowest states are too close to rank with confidence."]}, "run_times": {"this_property": ["r²SCAN single point with electric field gradients, 2 runs (12 atoms, spin-polarised): 17 s (484 k-points) and 29 s (800 k-points) on 16 vCPUs (AMD EPYC)."]}}